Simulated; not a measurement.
{"formula": "AgFeF5", "space_group": "C2/c", "property": "refractive index and optical absorption", "method": {"name": "r²SCAN+U by independent particles, moved to HSE06's gap, without excitons, local fields, phonons or spin–orbit coupling", "program": "dft", "known_error": "We have no test on magnets, and in our tests on 54 other crystals with direct gaps over 1.2 eV, it missed the refractive index measured below the gap by 3% on average."}, "notes": ["The onsets share the error of HSE06's gap. In our tests on 44 magnetic insulators of 3d metals, HSE06 missed the measured gap, mostly an edge of absorption, by 0.7 eV on average, and was usually too wide.", "Coordinates of k are in the reciprocal axes of the conventional cell.", "The remaining notes are on the crystal's structure and ground state.", "r²SCAN+U can choose the wrong magnetic order, or give one to a crystal that really has none."], "caution": "Some of these results are doubtful; see the notes after them.", "values": {"refractive_index_at_long_wavelengths": 1.75, "electronic_permittivity": 3.05, "refractive_index_at_589_nm": 1.86, "refractive_index_at_589_nm_by_polarisation": {"at 22° from a": 1.64, "at 32° from c": 1.88, "along b": 2.04}, "birefringence_at_long_wavelengths": 0.29, "birefringence_at_589_nm": 0.395, "abbe_number": 6.2, "onset_of_direct_absorption_at_1_per_μm_eV": 2.86, "onset_above_band_gap_eV": 0.07, "onset_of_direct_absorption_at_10_per_μm_eV": 3.06, "direct_absorption_at_589_nm_per_μm": 0, "efficiency_of_an_ideal_solar_cell_0.5_μm_thick_by_direct_absorption_percent": 6.0}, "structure": {"cell": {"a": 6.214, "b": 8.904, "c": 7.396, "beta": 100.06}, "sites": [["Ag", "4e", 0, 0.3774, 0.25], ["Fe", "4a", 0, 0, 0], ["F", "4e", 0, 0.9284, 0.25], ["F", "8f", 0.0548, 0.2003, 0.436], ["F", "8f", 0.1877, 0.4685, 0.9343]], "relaxed_in": "r²SCAN+U (U = 2.5 eV on Fe)", "starting_structure": "a calculated one from the Alexandria database"}, "ground_state": {"method": "r²SCAN+U", "program": "dft", "energy_above_hull_meV_per_atom": 73, "magnetic_order": "ferrimagnetic"}, "notes_on_the_results": {"notes": ["Every transition is moved up by 1.53 eV, which makes the least direct gap 2.85 eV, as in HSE06. The band gap in HSE06 is 2.79 eV, and without phonons nothing is absorbed between the two.", "The transition across r²SCAN+U's least direct gap, at the zone-boundary point k = (0.5, 0.5, 0), is weak: its Kane energy 2|p|²/m is 0.17 eV, as a mean over polarisations. No transition at that point up to 3.0 eV higher has a mean Kane energy of 1 eV.", "Some polarisation reaches 1 per μm at 2.85 eV, and at 3.02 eV all of them do, a spread of 0.16 eV. The first polarisation lies at 18° from a and the last at 42° from c, 76° apart.", "Up to 10 eV, the mean ε₂, smoothed by 0.1 eV, has peaks of 3.0 at 3.3 eV, 1.5 at 4.6 eV, 2.3 at 6.1 eV and 1.4 at 9.7 eV.", "Sunlight (AM1.5G) offers 3.2 mA/cm² above the band gap of 2.79 eV, of which a film 500 nm thick on a mirror, with no reflection at its front, absorbs 2.6 by direct transitions. With only the radiative loss of a perfect absorber with that gap, a film's efficiency would be 6.0%. That is as uncertain as the absorption near the edge.", "The shift exceeds the gap that it corrects, so the strength of the absorption near the edge is uncertain. Where that absorption is strong, the index is uncertain too, even at long wavelengths. In a magnet one shift for all transitions is crude, and those within an ion's own shell, which colour many such crystals, are missing.", "The remaining notes are on the crystal's structure and ground state.", "Another structure of this formula, one built by analogy with a form of AgCoF₅, in space group C2/c too but with its atoms arranged differently, lies 54 meV per atom below the crystal.", "The crystal has moments on Ag, which has no U, and in our tests on such compounds the gap in r²SCAN+U was typically a third of HSE06's."]}, "run_times": {"this_property": ["HSE06 single point with band energies (14 atoms, 45 k-points, bands at 6 k-points, spin-polarised): 41 s on 16 vCPUs (AMD EPYC).", "r²SCAN+U single point with independent-particle optics (14 atoms, 216 k-points, 128 bands, k·p interpolation between the k-points, spin-polarised): 57 s on 16 vCPUs (AMD EPYC).", "r²SCAN+U single point with independent-particle optics (14 atoms, 216 k-points, 1 k-point for the optics, 29 empty bands, spin-polarised): 32 s on 16 vCPUs (AMD EPYC).", "Together these used 35 vCPU-minutes."]}}